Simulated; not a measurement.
{"formula": "NaPrW2O8", "space_group": "C2/m", "property": "band gap", "method": {"name": "HSE06, without phonons or spin–orbit coupling, but for the values that name the coupling", "program": "our DFT code"}, "notes": ["HSE06's band edges were sought on its k-mesh, at points where the ground state's bands lie at or near their edges, and where its own levels pointed to a narrower gap. So a place that symmetry doesn't fix is usually taken from those bands, and is only rough.", "Real 4f levels can lie within the gap, and absorb light below it.", "Coordinates of k are in the reciprocal axes of the conventional cell.", "The remaining notes are on the crystal's structure and ground state.", "Pr is calculated as trivalent, with its 4f electrons held in the core, so their moment and levels are left out. Its PAW file is pslibrary's, regenerated with an added f projector that was set by agreement with VASP.", "Pr's filled 4f level can really lie above the anions' bands, and narrow the gap greatly. Pr₂O₃'s measured optical gap is 3.9 eV (quoted by Boust et al., arXiv:2110.00400), while in our test HSE06 gave 5.3 with Pr's 4f shell frozen.", "The ground state's values with spin–orbit coupling are our DFT code's without it, plus the changes that VASP finds in r²SCAN, since our DFT code can't add it with our PAW files that hold 4f electrons in the core."], "values": {"band_gap_eV": 5.21, "gap_type": "direct", "valence_top_at": "near k = (0, 0.46, 0)", "conduction_bottom_at": "near k = (0, 0.46, 0)", "least_direct_gap_eV": 5.21, "band_gap_with_spin_orbit_eV": 5.15, "least_direct_gap_with_spin_orbit_eV": 5.15}, "structure": {"cell": {"a": 10.196, "b": 10.968, "c": 7.373, "beta": 127.48}, "sites": [["Na", "4i", 0.2061, 0, 0.5129], ["Pr", "4g", 0, 0.1974, 0], ["W", "4h", 0, 0.3375, 0.5], ["W", "4i", 0.2908, 0, 0.0339], ["O", "4i", 0.0642, 0, 0.8707], ["O", "4i", 0.484, 0, 0.6652], ["O", "8j", 0.0502, 0.2385, 0.3613], ["O", "8j", 0.1797, 0.3752, 0.0912], ["O", "8j", 0.2209, 0.3785, 0.746]], "relaxed_in": "r²SCAN", "starting_structure": "a guess, made by putting other elements into another crystal's structure, and relaxing or resizing it with learned potentials"}, "ground_state": {"method": "r²SCAN", "program": "our DFT code", "energy_above_hull_meV_per_atom": 0, "band_gap_eV": 4.12, "band_gap_with_spin_orbit_eV": 4.06, "magnetic_order_without_4f_moments": "none"}, "notes_on_the_results": {"notes": ["The gap with spin–orbit coupling is HSE06's, less the 0.06 eV that the coupling takes from the gap in VASP's r²SCAN on this structure. That is only an estimate. The least direct gap with it is estimated in the same way. The coupling can't be added in our DFT code, since our PAW files with 4f electrons in the core are only scalar-relativistic."], "on_the_method": {"known_error": "In our tests on 35 oxides of early transition metals to which it gave over 4 eV, HSE06's gap was always wider than the measured one, mostly an edge of absorption, by 1.0 eV on average."}}, "run_times": {"this_property": ["Our DFT code, HSE06 single point with band energies (24 atoms, 16 k-points, bands at 6 k-points): 3.0 min on 16 vCPUs (Intel Xeon)."]}}